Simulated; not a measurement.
{"formula": "C3H5N5O2", "space_group": "C2/c", "property": "band gap", "method": {"name": "HSE06, without phonons or spin–orbit coupling, but for the values that name the coupling", "program": "dft", "known_error": "In our tests on crystals of molecules or rare-gas atoms, HSE06's gap was 2 to 4.6 eV narrower than our G₀W₀'s and 3.8 narrower than one measured band gap, though 0.3 above one edge of absorption."}, "notes": ["Coordinates of k are in the reciprocal axes of the conventional cell."], "structure": {"cell": {"a": 18.918, "b": 3.853, "c": 15.124, "beta": 92.86}, "sites": [["C", "8f", 0.0833, 0.2275, 0.445], ["C", "8f", 0.1461, 0.2106, 0.7212], ["C", "8f", 0.1839, 0.3383, 0.6413], ["H", "8f", 0.0146, 0.3907, 0.0957], ["H", "8f", 0.0297, 0.1383, 0.3296], ["H", "8f", 0.1596, 0.1949, 0.8488], ["H", "8f", 0.1883, 0.3802, 0.1434], ["H", "8f", 0.2373, 0.2309, 0.6437], ["O", "8f", 0.0945, 0.0228, 0.7168], ["O", "8f", 0.1791, 0.3218, 0.7943], ["N", "8f", 0.0316, 0.2923, 0.3837], ["N", "8f", 0.0887, 0.3668, 0.5262], ["N", "8f", 0.1403, 0.0222, 0.4311], ["N", "8f", 0.1503, 0.2367, 0.5579], ["N", "8f", 0.1819, 0.0341, 0.5033]], "relaxed_in": "r²SCAN+rVV10", "starting_structure": "a measured one from the Crystallography Open Database"}, "values": {"band_gap_eV": 4.55, "gap_type": "direct", "valence_top_at": "zone-boundary point k = (1, 0, 0)", "conduction_bottom_at": "zone-boundary point k = (1, 0, 0)", "least_direct_gap_eV": 4.55, "band_gap_with_spin_orbit_eV": 4.55}, "ground_state": {"method": "r²SCAN+rVV10", "program": "dft", "energy_above_hull_meV_per_atom": 235, "band_gap_eV": 3.52, "magnetic_order": "none"}, "notes_on_the_results": {"notes": ["Spin–orbit coupling doesn't change the gap in r²SCAN on this structure, and so is taken not to change HSE06's.", "The remaining notes are on the crystal's structure and ground state.", "Its volume ends 9% smaller and its cell's b ends 13% shorter than in the measured structure from which it began. The calculation leaves out thermal and zero-point expansion."]}, "run_times": {"this_property": ["HSE06 single point with band energies (60 atoms, 10 k-points, bands at 5 k-points): 41 s on 16 vCPUs (Intel Xeon).", "r²SCAN single point, 2 runs (60 atoms): 8 s (20 k-points) and 19 s (80 k-points) on 16 vCPUs (Intel Xeon).", "r²SCAN single point with band energies, 3 runs (60 atoms, 20 k-points): from 19 s (bands at 15 k-points) to 63 s (bands at 75 k-points) on 16 vCPUs (Intel Xeon), summing to 1.8 min.", "r²SCAN+SOC single point with band energies (60 atoms, 20 k-points, with a search for the band edges over many further k-points): 17 s on 16 vCPUs (AMD EPYC).", "Together these used 51 vCPU-minutes.", "Of these, the runs added for a study of the band edges with spin–orbit coupling (methods run: r²SCAN, r²SCAN+SOC) used 40 vCPU-minutes.", "A calculation may also rest on runs that weren't added for it."]}}